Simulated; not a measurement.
{"formula": "Na3Tl3FeO8", "space_group": "C2/m", "property": "effective masses", "method": {"name": "r²SCAN without spin–orbit coupling or phonons, as the bare bands' conductivity masses, averaged over each edge's carriers at 300 K", "program": "The DFT code and BoltzTraP2 26.3.1", "known_error": "We have no test on magnets, whose masses depend strongly on the functional."}, "notes": ["A carrier's mass is the harmonic mean over directions.", "The distance to the next band is the least at one k-point, among the states within 0.1 eV of the edge.", "The moments are held in their order, which a real crystal may have lost at 300 K. Another order, even of nearly the same energy, can halve or double a heavy mass.", "Values are capped at 50 mₑ. A heavier mass is only rough, and the interpolation's noise can make it far too light.", "The remaining notes are on the crystal's structure and ground state.", "r²SCAN can choose the wrong magnetic order, or give one to a crystal that really has none."], "caution": "Some of these results are doubtful; see the notes after them.", "structure": {"cell": {"a": 11.532, "b": 6.506, "c": 6.606, "beta": 124.2}, "sites": [["Na", "2a", 0, 0, 0], ["Na", "4e", 0.25, 0.25, 0], ["Tl", "2d", 0, 0.5, 0.5], ["Tl", "4f", 0.25, 0.25, 0.5], ["Fe", "2c", 0, 0, 0.5], ["O", "4i", 0.2352, 0, 0.7102], ["O", "4i", 0.2646, 0, 0.2743], ["O", "8j", 0.0008, 0.2041, 0.3024]], "relaxed_in": "r²SCAN", "starting_structure": "a calculated one from the Alexandria database"}, "values": {"electron_mass_mₑ": 0.49, "electron_masses_by_direction_mₑ": {"along b": 0.34, "along a": 0.44, "normal to the ab plane": 0.98}, "electron_density_of_states_mass_mₑ": 0.49, "effective_density_of_conduction_states_at_300_K_per_cm3": 8.6e+18, "distance_to_the_next_conduction_band_of_its_spin_eV": 0.58, "hole_mass_mₑ": 2.5, "hole_masses_by_direction_mₑ": {"along a": 1.1, "along b": 3.6, "normal to the ab plane": "over 50"}, "hole_density_of_states_mass_mₑ": 3.7, "effective_density_of_valence_states_at_300_K_per_cm3": 1.8e+20, "distance_to_the_next_valence_band_of_its_spin_eV": 0.42}, "ground_state": {"method": "r²SCAN", "program": "dft", "energy_above_hull_meV_per_atom": 47, "magnetic_order": "antiferromagnetic", "kind_of_order_is_decided_in_this_method": false}, "notes_on_the_results": {"notes": ["Holes: 1.10 mₑ along a, 3.61 along b and 6500 normal to the ab plane, with a harmonic mean of 2.53. Their density-of-states mass, with all bands and valleys, is 3.70 mₑ. At the edge's own wavevector, the next band of its spin lies 0.50 eV lower. Among the states within 0.1 eV of the edge, that vertical distance falls to about 0.42 eV.", "The gap of these bands, 0.67 eV, is well under HSE06's, 1.99, but HSE06 can overstate the gaps of such compounds, so either may be the nearer.", "The magnetic cell is twice as large as the crystal's primitive cell. That folds the bands, so the next band can be the same one, brought from another wavevector.", "The remaining notes are on the crystal's structure and ground state.", "The magnetic order is undecided, since the lowest states are too close to rank with confidence.", "The gap depends on the order: in r²SCAN and on the same k-points, another state, with a net moment of 4.0 μB per formula unit, has a gap that is 0.10 eV narrower.", "Without a U, the gap in r²SCAN of a compound with moments on an open d shell can be several times too narrow."]}, "run_times": {"this_property": ["r²SCAN single point with band energies, 6 runs (30 atoms, 108 k-points, spin-polarised): from 31 s (bands at 44 k-points) to 2.1 min (bands at 320 k-points) on 16 vCPUs, summing to 7.7 min.", "BoltzTraP2, band interpolation and Boltzmann transport (30 atoms, 4 bands, 346 irreducible k-points): 4 s on 4 vCPUs (AMD EPYC).", "Together these used 2.1 vCPU-hours."]}}